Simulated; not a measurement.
{"formula": "CsMn(CN)3", "space_group": "Fm-3m", "property": "relaxed structure and formation energy", "method": {"name": "r²SCAN", "program": "dft", "known_error": "On magnetic metals in our tests, it missed measured formation enthalpies by 0.08 eV per atom and volumes by 2% on average. Its competing phases and elements may have used one too. Put on one zero, their energies agreed within 0.13 meV per atom in nine of ten, but about one magnetic run in fifty ended in another state."}, "notes": ["A learned potential took the relaxation's first steps, and DFT finished it. No distortion of lower symmetry was looked for, except any that an order of spins or orbitals brings, so the crystal may be unstable against one.", "The hull is built from a list of measured and predicted phases of these elements, in the same method. Most of those were relaxed by a learned potential and then loosely by DFT, which in a few left the potential's cell as it was.", "In our tests the cohesive energies of 22 transition metals missed by 0.4 eV per atom on average, and a compound carries its elements' errors in proportion.", "The states at the Fermi level are averaged over about 0.1 eV.", "A label such as Mn1 counts that element's sites, in the structure's order.", "Without a U, r²SCAN can turn an insulating salt or complex with moments into a metal.", "r²SCAN can give a metal moments that are too large, or that the real one lacks, and can choose the wrong order."], "structure": {"cell": {"a": 10.053}, "sites": [["Cs", "8c", 0.25, 0.25, 0.25], ["Mn", "4a", 0, 0, 0], ["Mn", "4b", 0.5, 0.5, 0.5], ["C", "24e", 0.1902, 0, 0], ["N", "24e", 0.3071, 0, 0]], "relaxed_in": "r²SCAN", "before_relaxation": {"source": "a calculated one from the Materials Project", "space_group": "Fm-3m", "cell": {"a": 10.109}, "sites": [["Cs", "8c", 0.25, 0.25, 0.25], ["Mn", "4a", 0, 0, 0], ["Mn", "4b", 0.5, 0.5, 0.5], ["C", "24e", 0.1901, 0, 0], ["N", "24e", 0.3075, 0, 0]]}}, "values": {"formation_energy_eV_per_atom": -0.237, "energy_above_hull_meV_per_atom": 95, "cohesive_energy_eV_per_atom": 5.38, "band_gap_eV": 0.0, "states_at_fermi_level_per_eV_per_atom": 0.2, "unenhanced_sommerfeld_coefficient_mJ_per_K2_per_mol_of_atoms": 0.46, "density_g_per_cm3": 3.48, "volume_Å3_per_atom": 15.88, "magnetic_order": "ferromagnetic", "kind_of_order_is_decided_in_this_method": true, "net_moment_μB_per_formula_unit": 1.0, "dimensions_of_bonding": 3, "is_polar": false, "nearest_neighbours_Å": {"C–N": 1.17, "Mn–C": 1.91, "Mn–N": 1.94, "Cs–N": 3.6}, "neighbours": {"Cs": "12 N at 3.60 Å and 12 C at 3.60 Å", "Mn1": "6 C at 1.91 Å [MnC₆ octahedron]", "Mn2": "6 N at 1.94 Å [MnN₆ octahedron]", "C": "1 N at 1.17 Å, 1 Mn at 1.91 Å (N–C–Mn 180°) and 4 Cs at 3.60 Å", "N": "1 C at 1.17 Å, 1 Mn at 1.94 Å (C–N–Mn 180°) and 4 Cs at 3.60 Å"}, "lowest_mixture_of_other_formulas": [{"formula": "MnCN2", "space_group": "P6_3/mmc", "share_of_atoms": 0.5, "formation_energy_eV_per_atom": -0.31, "structure_is_from": "our own calculations"}, {"formula": "Cs2CN2", "space_group": "C2/m", "share_of_atoms": 0.312, "formation_energy_eV_per_atom": -0.566, "structure_is_from": "the Materials Project"}, {"formula": "C", "share_of_atoms": 0.188}], "energy_above_that_mixture_meV_per_atom": 95}, "measured": ["Measured at 293 K: a = 10.606 Å (Inorganic Chemistry, 2010; COD 4314775). The relaxed volume is 14.8% smaller. In the measured cell, the relaxed fractional coordinates put every atom within 0.15 Å of its measured place. One Mn atom's 6 nearest N in the measured crystal lie at a mean of 2.19 Å, and in the relaxed one the same atoms lie at a mean of 1.94 Å. Either the calculation or the measurement may be at fault, since published coordinates are often much less sure than the cell.", "Measured: volume 18.64 Å³/atom (293 K, diffraction)."], "notes_on_the_results": {"notes": ["The formation energy is relative to bcc Cs, antiferromagnetic δ-Mn (lower in r²SCAN than its usual form), graphite and N₂ molecules.", "The MnCN₂ in the mixture lies 6 meV per atom below a measured form, which is in space group R-3m (COD 1100721).", "Another structure of this formula, a measured one (COD 4314775) in space group Fm-3m too, lies 2 meV per atom above the crystal, which counts as a tie, and its volume is about 17% larger.", "The relaxed crystal is itself among the listed phases, one from the Materials Project, and the Materials Project or the COD lists a sample in its space group.", "Its electrons could fill whole bands, but these overlap the next by at least 0.85 eV."]}, "run_times": {"relaxation_and_ground_state": ["r²SCAN single point, 6 runs (16 atoms, spin-polarised): from 13 s (4×4×4 k-mesh, light settings) to 33 s (6×6×6 k-mesh, light settings) on 4 vCPUs (AMD EPYC), summing to 2.1 min.", "r²SCAN single point, 5 runs (spin-polarised): from 12 s (16 atoms, 7×7×7 k-mesh) to 22 s (16 atoms, 6×6×6 k-mesh, light settings) on 16 vCPUs (AMD EPYC), summing to 81 s.", "r²SCAN relaxation, 5 runs (spin-polarised): from 17 s (16 atoms, 6×6×6 k-mesh, 2 steps) to 2.3 min (32 atoms, 32 k-points, 6 steps) on 16 vCPUs (AMD EPYC), summing to 4.5 min.", "r²SCAN single point, 5 runs (16 atoms, light settings): from 10 s (6×6×6 k-mesh) to 20 s (4×4×4 k-mesh, spin-polarised) on 4 vCPUs (AMD EPYC), summing to 80 s.", "r²SCAN single point, 9 runs (spin-polarised): from 9 s (16 atoms, 200 k-points, light settings) to 32 s (32 atoms, 245 k-points) on 16 vCPUs (AMD EPYC), summing to 2.7 min.", "r²SCAN relaxation, 7 runs (spin-polarised): from 14 s (32 atoms, 36 k-points, 5 steps) to 36 s (32 atoms, 192 k-points, 3 steps) on 16 vCPUs (AMD EPYC), summing to 2.5 min.", "r²SCAN single point with band energies (16 atoms, 7×7×7 k-mesh, bands at 90 k-points, spin-polarised): 33 s on 16 vCPUs (AMD EPYC).", "r²SCAN single point with band energies, 2 runs (16 atoms, 7×7×7 k-mesh, spin-polarised): 10 s (bands at 6 k-points) and 16 s (bands at 90 k-points) on 16 vCPUs (AMD EPYC).", "Together these used 3.4 vCPU-hours."]}}